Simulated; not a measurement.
{"formula": "Sc3Np(BO3)4", "space_group": "C2", "property": "band gap", "method": {"name": "HSE06, without phonons or spin–orbit coupling", "program": "dft", "known_error": "We have no test on such magnets, and in our tests on four magnetic dioxides of actinides HSE06 missed the measured gap by 0.3 eV on average."}, "notes": ["HSE06's band edges were sought on its k-mesh, at points where the ground state's bands lie at or near their edges, and where its own levels pointed to a narrower gap. So a place that symmetry doesn't fix is usually taken from those bands, and is only rough.", "Spin–orbit coupling, which is left out, splits a partly filled f shell, and may change this gap markedly.", "Coordinates of k are in the reciprocal axes of the conventional cell.", "The remaining notes are on the crystal's structure and ground state.", "A partly filled 5f shell has several states in r²SCAN, and a calculation can end in one that is up to 0.1 eV per atom above the lowest, with another gap and another ranking of the magnetic orders. An order of the 5f electrons can distort a crystal far more here than it really does: in our tests it strained a cubic one by 3.5%.", "The ground state's moments on neptunium are the spins alone, without the orbital moments that spin–orbit coupling brings. The real moments on neptunium, and their order, may be quite different, or they may vanish.", "r²SCAN puts the filled 5f levels of neptunium too high and the empty ones too low, so the real gap may be much wider than r²SCAN's, as it was by 1.5 to 2 eV in our tests of three dioxides.", "r²SCAN can choose the wrong magnetic order, or give one to a crystal that really has none."], "caution": "The crystal's structure or ground state is in some doubt; see the notes after the results.", "values": {"band_gap_eV": 3.94, "gap_type": "direct", "valence_top_at": "near k = (0, 0.57, 0.5)", "conduction_bottom_at": "near k = (0, 0.57, 0.5)", "least_direct_gap_eV": 3.94, "band_gap_with_spin_orbit_eV": null}, "structure": {"cell": {"a": 7.646, "b": 9.895, "c": 6.266, "beta": 111.34}, "sites": [["Sc", "2a", 0, 0, 0], ["Sc", "4c", 0.2278, 0.3184, 0.5538], ["Np", "2a", 0, 0.5339, 0], ["B", "2b", 0, 0.0459, 0.5], ["B", "2b", 0, 0.5949, 0.5], ["B", "4c", 0.2249, 0.2702, 0.051], ["O", "2b", 0, 0.1851, 0.5], ["O", "2b", 0, 0.4556, 0.5], ["O", "4c", 0.0691, 0.9758, 0.3574], ["O", "4c", 0.0817, 0.6608, 0.3667], ["O", "4c", 0.1692, 0.3365, 0.2079], ["O", "4c", 0.2129, 0.8487, 0.0886], ["O", "4c", 0.2153, 0.1328, 0.0235]], "relaxed_in": "r²SCAN", "starting_structure": "a calculated one from the Alexandria database"}, "ground_state": {"method": "r²SCAN", "program": "dft", "energy_above_hull_meV_per_atom": 0, "band_gap_eV": 2.01, "band_gap_with_spin_orbit_eV": 1.81, "magnetic_order": "ferromagnetic", "kind_of_order_is_decided_in_this_method": false}, "notes_on_the_results": {"notes": ["Both edges belong to the majority spin.", "The valence bands are as high at the zone-boundary point k = (0, 1, 0.5), to within 0.01 eV.", "The conduction bands are as low at the zone-boundary point k = (0, 1, 0), to within 0.01 eV.", "HSE06 with spin–orbit coupling isn't set up here for magnets. The change that the coupling makes in r²SCAN would leave a gap of 3.74 eV, but what it does to this partly filled shell there needn't hold in HSE06.", "The remaining notes are on the crystal's structure and ground state.", "The crystal's relaxation began in space group R32 with 20 atoms in the primitive cell, and didn't keep that symmetry.", "The magnetic order is undecided, since the lowest states are too close to rank with confidence.", "The gap depends on the order: in r²SCAN and on the same k-points, another state, with opposed spins and no net moment, has a gap that is 0.05 eV wider.", "A run with spin–orbit coupling can settle in several states, so it was started both afresh and from the saved density of a run without the coupling. The start from the density gives the values with the coupling, since it ended 169 meV per Np atom below the fresh start, which had a gap of 1.32 eV. These starts can't rule out a still lower state. Each run that read the density was on the DFT code, and its time includes a repeat of the run that saved it."]}, "run_times": {"this_property": ["HSE06 single point with band energies, 2 runs (20 atoms, 42 k-points, bands at 6 k-points, spin-polarised): 4.9 to 6.0 min each on 16 vCPUs.", "PBEsol+U single point, 2 runs (20 atoms, 12 k-points, spin-polarised): 9 to 18 s each on 4 vCPUs (Intel Xeon).", "PBEsol+U search for the lowest filling of the orbitals (20 atoms, 12 k-points, spin-polarised, light settings): 22 s on 4 vCPUs (Intel Xeon).", "Together these used 2.9 vCPU-hours."]}}